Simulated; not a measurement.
{"property": "segregation of a dopant, solute or vacancy to a planar fault", "host": "Ir", "host_structure": "fcc", "fault": "intrinsic stacking fault on (1 1 1)", "guest": "Os on a site of Ir", "series": ["Guests on sites of Ir at the intrinsic stacking fault on (1 1 1) in fcc Ir"], "definition": "A segregation energy is that of the cell with the guest at a site, less that with it at the reference, 12.2 Å from the fault's middle. A negative one means that the fault binds the guest.", "method": "r²SCAN, with plane waves and PAW, in a fixed periodic cell of 132 sites, in which the faults lie 24 Å apart and the guest 9.4 Å from its images. The learned potential PET-MAD, which knows no charge, relaxed 15 starts, with the guest or its neighbours pushed off each site. r²SCAN relaxed every atom, from each ideal site, keeping each start's symmetry. The plane waves faded out smoothly about a cutoff of 570 eV, with Gaussian smearing of 0.2 eV, and energies are taken to zero width. It was relaxed on 4×4×1 k-points, and its energy is on 7×7×2. The DFT code's search for lower electronic states ran on each final structure, on the coarser mesh, and included magnetic ones. PBEsol and RPBE repeated the main sites as single points on r²SCAN's structures, at 330 and 330 eV. The structures were scaled by 0.996 for PBEsol and 1.011 for RPBE, which brings the pure host to that functional's own volume. There is no spin–orbit coupling, and no vibration or temperature. Neighbours are listed out to 3.32 Å, or to 1.22 times the nearest one's distance if that is more.", "known_errors": "No segregation energy has been checked directly. The changes that they imply in an intrinsic fault's energy missed their check against four measured alloys of Cu and Ag, with 5 to 10% of solute: all fell, as measured, but the median error was 75% (8 mJ/m²), and the three of Cu fell too far. Wider or longer cells, or denser k-meshes, moved the energies of ten substitutional solutes in nonmagnetic elemental metals by 0.005 eV (5%) on average, and at most by 0.02. Larger cells weren't tried in compounds. A search with three times the starts and no symmetry changed one of 13 cases drawn at random, none of them an interstitial, by over 0.01 eV. That was Ni in TiN, by 0.06, which can leave its site in several directions. A metal's expansion is an estimate, corrected by the finer mesh's stress and a guessed stiffness, and can differ by 0.05 Å from its relaxed structure's.", "segregation_energy_on_the_site_nearest_the_fault's_middle_eV": {"r2SCAN": -0.087, "PBEsol": -0.076, "RPBE": -0.072}, "agreement": "The methods agree on the sign. They span 0.015, or 19% of their mean size.", "sites": [{"height_ang": -1.12, "segregation_energy_eV": {"r2SCAN": -0.087, "PBEsol": -0.076, "RPBE": -0.072}, "r2SCAN": {"without_the_guest": {"stacking": "hexagonal", "neighbours_ang": "9 Ir at 2.718, 3 Ir at 2.741", "bader_charge_e": -0.02}, "neighbours_ang": "3 Ir at 2.697, 6 Ir at 2.709, 3 Ir at 2.714", "move_off_the_site_ang": 0.01, "bader_charge_e": 0.33, "segregation_on_the_coarser_mesh_eV": -0.089}}, {"height_ang": -3.34, "segregation_energy_eV": {"r2SCAN": -0.064, "PBEsol": -0.056, "RPBE": -0.054}, "r2SCAN": {"without_the_guest": {"stacking": "cubic", "neighbours_ang": "6 Ir at 2.715, 6 Ir at 2.719", "bader_charge_e": 0.02}, "neighbours_ang": "3 Ir at 2.694, 6 Ir at 2.703, 3 Ir at 2.710", "move_off_the_site_ang": 0.02, "bader_charge_e": 0.36, "segregation_on_the_coarser_mesh_eV": -0.051}}, {"height_ang": -5.55, "segregation_energy_eV": {"r2SCAN": 0.001}, "r2SCAN": {"without_the_guest": {"stacking": "cubic", "neighbours_ang": "3 Ir at 2.713, 9 Ir at 2.720", "bader_charge_e": 0.0}, "neighbours_ang": "3 Ir at 2.698, 9 Ir at 2.706", "move_off_the_site_ang": 0.0, "bader_charge_e": 0.34, "segregation_on_the_coarser_mesh_eV": 0.023}}, {"height_ang": -10.0, "segregation_energy_eV": {"r2SCAN": -0.003}, "r2SCAN": {"without_the_guest": {"stacking": "cubic", "neighbours_ang": "12 Ir at 2.719", "bader_charge_e": 0.0}, "neighbours_ang": "12 Ir at 2.704", "move_off_the_site_ang": 0.0, "bader_charge_e": 0.35, "segregation_on_the_coarser_mesh_eV": 0.006}}, {"height_ang": -12.22, "role": "the reference", "stands_at_eV": 0.0, "r2SCAN": {"without_the_guest": {"stacking": "cubic", "neighbours_ang": "12 Ir at 2.719", "bader_charge_e": 0.0}, "neighbours_ang": "12 Ir at 2.704", "move_off_the_site_ang": 0.0, "bader_charge_e": 0.34}}], "change_in_the_fault's_energy_for_each_percent_of_those_sites_mJ_per_m2": {"about": "It's an estimate for dilute guests spread at random, with no segregation. One part sums the energies on the 6 atomic planes of Ir nearest the fault, and is uncertain by about 0.8, from the reference alone. The other is from the clean fault's energies in the DFT code under biaxial strains of ±2%, as each per cent changes the lattice by −0.005%, taken as alike along all axes.", "r2SCAN": -7.4, "its_parts": {"from_the_sites": -7.5, "from_the_lattice": 0.1}}, "relaxation_volume_at_the_reference_from_the_cell's_pressure_r2SCAN_ang3": -0.2, "clean_fault_r2SCAN": {"energy_mJ_per_m2": 437, "expansion_along_the_normal_ang": 0.01, "volume_for_each_site_ang3": 14.22}, "perfect_crystal_r2SCAN": {"space_group": "Fm-3m (225)", "unstrained_cell_to_which_the_indices_refer": {"a_ang": 3.845, "b_ang": 3.845, "c_ang": 3.845, "alpha": 90.0, "beta": 90.0, "gamma": 90.0}, "bulk_modulus_at_fixed_shape_and_sites_GPa": 377}, "structures_r2SCAN": {"about": "The atoms are those nearest the guest, in Å from it, with z along the fault's normal.", "cell_ang": [[8.157, -4.709, 0.0], [0.0, 9.419, 0.0], [0.0, 0.0, 24.431]], "at_a_height_of_-1.12_ang": ["Os 0.000 0.000 0.000", "Ir 1.348 0.779 -2.202", "Ir 0.000 -1.557 -2.202", "Ir -1.348 0.779 -2.202", "Ir 1.354 2.346 -0.009", "Ir 2.709 0.000 -0.009", "Ir -1.355 -2.346 -0.009", "Ir 1.355 -2.346 -0.009", "Ir -2.709 0.000 -0.009", "Ir -1.354 2.346 -0.009", "Ir 1.358 0.784 2.216", "Ir 0.000 -1.568 2.216", "Ir -1.358 0.784 2.216", "Ir -2.723 -1.572 -2.223", "Ir 2.723 -1.572 -2.223", "Ir 0.000 3.145 -2.223", "Ir -2.723 -1.572 2.240", "Ir 2.723 -1.572 2.240", "Ir 0.000 3.145 2.240", "Ir 0.000 0.000 4.450", "Ir -1.359 -0.785 -4.433", "Ir 0.000 1.569 -4.433", "Ir 1.359 -0.785 -4.433", "Ir 2.719 3.138 -2.222", "Ir 4.077 0.785 -2.222", "Ir 4.078 2.354 -0.010", "Ir -1.358 -3.923 -2.222", "Ir 1.358 -3.923 -2.222", "Ir 0.000 -4.709 -0.010", "Ir -4.077 0.785 -2.222"], "at_the_reference": ["Os 0.000 0.000 0.000", "Ir 1.352 0.781 -2.207", "Ir -1.352 -0.781 2.207", "Ir 1.352 -0.781 2.207", "Ir 0.000 -1.561 -2.207", "Ir 0.000 1.561 2.207", "Ir -1.352 0.781 -2.207", "Ir 1.352 2.342 0.000", "Ir 2.705 0.000 0.000", "Ir -1.352 -2.342 0.000", "Ir 1.352 -2.342 0.000", "Ir -2.705 0.000 0.000", "Ir -1.352 2.342 0.000", "Ir 2.722 1.572 2.221", "Ir -2.722 -1.572 -2.221", "Ir 0.000 -3.144 2.221", "Ir 2.722 -1.572 -2.221", "Ir -2.722 1.572 2.221", "Ir 0.000 3.144 -2.221", "Ir 1.358 0.784 4.436", "Ir -1.358 -0.784 -4.436", "Ir 0.000 -1.568 4.436", "Ir 1.358 -0.784 -4.436", "Ir -1.358 0.784 4.436", "Ir 0.000 1.568 -4.436", "Ir -4.078 -0.785 2.219", "Ir 2.719 3.139 -2.219", "Ir -2.719 -3.139 2.219", "Ir 4.078 0.785 -2.219", "Ir -1.359 -3.924 -2.219"]}, "run_times": ["r²SCAN relaxation of the perfect crystal, in the DFT code (1 atoms): 14 s on 8 vCPUs (AMD EPYC).", "r²SCAN relaxation of a fault, with single points of it and of the perfect crystal, in the DFT code, in which at least one calculation stopped for want of memory (11 atoms): 489 s on 16 vCPUs (AMD EPYC).", "a search of a guest's sites and forms on the learned potential PET-MAD (132 atoms): 58 s on 16 vCPUs (AMD EPYC).", "r²SCAN runs of the wide cell without a guest, in the DFT code, 2 runs (132 atoms): 150 to 470 s each on 16 vCPUs (AMD EPYC, Intel Xeon).", "r²SCAN relaxation and single point of a guest at one site, in the DFT code, 5 runs (132 atoms): 1,720 to 3,963 s each on 16 vCPUs (AMD EPYC, Intel Xeon).", "PBEsol search for the perfect crystal's volume, in the DFT code (1 atoms): 5 s on 8 vCPUs (AMD EPYC).", "PBEsol single points on r²SCAN's structures, in the DFT code, 3 runs (132 atoms): 370 to 897 s each on 16 vCPUs (AMD EPYC, Intel Xeon).", "RPBE search for the perfect crystal's volume, in the DFT code (1 atoms): 4 s on 8 vCPUs (AMD EPYC).", "RPBE single points on r²SCAN's structures, in the DFT code, 3 runs (132 atoms): 409 to 922 s each on 16 vCPUs (AMD EPYC, Intel Xeon)."]}